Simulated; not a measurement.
{"formula": "MnFe", "space_group": "P4/mmm", "property": "relaxed structure and formation energy", "method": {"name": "r²SCAN", "program": "dft", "known_error": "On magnetic metals in our tests, it missed measured formation enthalpies by 0.08 eV per atom and volumes by 2% on average. Its competing phases and elements may have used any of our builds. Put on one zero, their energies agreed within 0.13 meV per atom in nine of ten, but about one magnetic run in fifty ended in another state."}, "notes": ["A learned potential took the relaxation's first steps, and DFT finished it. No distortion of lower symmetry was looked for, except any that an order of spins or orbitals brings, so the crystal may be unstable against one.", "The hull is built from a list of measured and predicted phases of these elements, in the same method. Most of those were relaxed by a learned potential and then loosely by DFT, which in a few left the potential's cell as it was.", "In our tests the cohesive energies of 22 transition metals missed by 0.4 eV per atom on average, and a compound carries its elements' errors in proportion.", "The states at the Fermi level are averaged over about 0.1 eV.", "The formation energy is relative to antiferromagnetic δ-Mn (lower in r²SCAN than its usual form) and ferromagnetic bcc Fe.", "r²SCAN puts the magnetic metals Cr, Fe and Co too low in energy beside many of their compounds, so one that has been made can seem unstable, most of all where that element is among its competing phases. In our tests, the formation energies of CoSb, Co₂P, Zr₂Co, HfCo₂, FeGe, FeSi and Cr₃Si lay about 0.1 to 0.2 eV per atom above measured ones, but those of Pt's alloys with Cr or Fe (CrPt₃, FePt, FePt₃ and Fe₃Pt) lay about as far below.", "r²SCAN can give a metal moments that are too large, or that the real one lacks, and can choose the wrong order.", "r²SCAN's large moments on Mn made several metals' volumes over 5% too large in our tests."], "values": {"formation_energy_eV_per_atom": 0.062, "energy_above_hull_meV_per_atom": 62, "cohesive_energy_eV_per_atom": 3.89, "band_gap_eV": 0.0, "states_at_fermi_level_per_eV_per_atom": 0.42, "unenhanced_sommerfeld_coefficient_mJ_per_K2_per_mol_of_atoms": 0.98, "density_g_per_cm3": 7.25, "volume_Å3_per_atom": 12.68, "magnetic_order": "ferrimagnetic", "kind_of_order_is_decided_in_this_method": true, "net_moment_μB_per_formula_unit": 2.5, "dimensions_of_bonding": 3, "is_polar": false, "nearest_neighbours_Å": {"Fe–Fe": 2.5, "Mn–Mn": 2.5}, "neighbours": {"Mn": "4 Mn at 2.50 Å and 8 Fe at 2.69 Å [cuboctahedron]", "Fe": "4 Fe at 2.50 Å and 8 Mn at 2.69 Å [cuboctahedron]"}, "lowest_mixture_of_other_formulas": [{"formula": "Fe", "share_of_atoms": 0.5}, {"formula": "Mn", "share_of_atoms": 0.5}], "energy_above_that_mixture_meV_per_atom": 62}, "structure": {"cell": {"a": 2.505, "c": 4.043}, "sites": [["Mn", "1a", 0, 0, 0], ["Fe", "1d", 0.5, 0.5, 0.5]], "relaxed_in": "r²SCAN", "before_relaxation": {"source": "a calculated one from the Alexandria database", "space_group": "P4/mmm", "cell": {"a": 2.478, "c": 3.57}, "sites": [["Mn", "1a", 0, 0, 0], ["Fe", "1d", 0.5, 0.5, 0.5]]}}, "notes_on_the_results": {"notes": ["Another structure of this formula, one from the Materials Project in space group P4/mmm too, with much the same sites but 3% larger in volume, lies 53 meV per atom above the crystal."]}, "run_times": {"relaxation_and_ground_state": ["The learned potential PET-OMat, first guess at the structure, which DFT may not use (2 atoms): 9 s on 4 vCPUs (Intel Xeon).", "r²SCAN single point, 31 runs (spin-polarised): from 4 s (2 atoms, 392 k-points) to 43 s (8 atoms, 784 k-points, light settings) on 4 vCPUs (AMD EPYC), summing to 7.7 min.", "r²SCAN single point, 7 runs (spin-polarised): from 7 s (4 atoms, 2,000 k-points, light settings) to 40 s (8 atoms, 1,944 k-points) on 16 vCPUs, summing to 98 s.", "r²SCAN relaxation, 3 runs (spin-polarised): from 16 s (4 atoms, 726 k-points, 6 steps) to 24 s (2 atoms, 3,920 k-points, 8 steps) on 4 vCPUs (AMD EPYC), summing to 57 s.", "r²SCAN relaxation, 6 runs (spin-polarised): from 6 s (8 atoms, 384 k-points, 2 steps) to 17 s (8 atoms, 384 k-points, 7 steps) on 16 vCPUs, summing to 75 s.", "r²SCAN single point, 2 runs (4 atoms, 1,600 k-points, spin-polarised, light settings): 22 to 40 s each on 4 vCPUs (AMD EPYC).", "r²SCAN single point with band energies (4 atoms, 4,500 k-points, bands at 621 k-points, spin-polarised): 21 s on 16 vCPUs (Intel Xeon).", "Together these used 91 vCPU-minutes."]}}